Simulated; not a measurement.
{"formula": "Co2ZrSi", "space_group": "Cmcm", "property": "electric field gradients and quadrupole couplings", "method": {"name": "r²SCAN", "program": "dft", "known_error": "In our tests on 74 crystals, none a known magnet or with a U, 83 quadrupole couplings lay typically 10% from the measured ones, but small ones can be far off, and in four salts with nearly degenerate d orbitals Fe's Mössbauer splittings were mostly 1.6 to 3 times too large."}, "notes": ["The gradients are for atoms at rest. Vzz is the tensor's principal value of largest size. A coupling is the size of eQVzz/h, for the isotope's tabulated quadrupole moment Q (Stone, IAEA, INDC(NDS)-0833, 2021).", "The gradients are those of the magnetic state, whose order, uneven filling of the orbitals or slight distortion can give a site a gradient or an asymmetry that the structure's symmetry forbids. Where it makes a site's atoms differ, the largest is given. An NQR line leaves out the hyperfine field of that order, which would split it.", "The remaining notes are on the crystal's structure and ground state.", "r²SCAN puts the magnetic metals Cr, Fe and Co too low in energy beside many of their compounds, so one that has been made can seem unstable, most of all where that element is among its competing phases.", "r²SCAN can choose the wrong magnetic order, or give one to a crystal that really has none."], "caution": "The crystal's structure or ground state is in some doubt; see the notes after the results.", "values": {"sites": {"Co": {"Vzz_1e21_V_per_m2": 5.23, "asymmetry": 0.33, "Vzz_axis": "along a", "isotope": "59Co", "quadrupole_coupling_size_MHz": 53.1, "highest_NQR_line_MHz": 11.2}, "Zr": {"Vzz_1e21_V_per_m2": -2.97, "asymmetry": 0.72, "isotope": "91Zr", "quadrupole_coupling_size_MHz": 12.6, "highest_NQR_line_MHz": 3.5}, "Si": {"Vzz_1e21_V_per_m2": 2.29, "asymmetry": 0.2}}}, "structure": {"cell": {"a": 3.255, "b": 9.954, "c": 6.83}, "sites": [["Co", "8f", 0, 0.1425, 0.049], ["Zr", "4c", 0, 0.4605, 0.25], ["Si", "4c", 0, 0.7363, 0.25]], "relaxed_in": "r²SCAN", "starting_structure": "a calculated one from the Alexandria database"}, "ground_state": {"method": "r²SCAN", "program": "dft", "energy_above_hull_meV_per_atom": 69, "magnetic_order": "antiferromagnetic"}, "notes_on_the_results": {"notes": ["By Löwdin's projections, Co's d orbitals hold 7.84 electrons, and dxy + dx²−y² − (dxz + dyz)/2 − dz² is +0.07, with z along the axis of Vzz. These counts move charge from anions to cations, so they compare only between sites with like neighbours, and to about 0.03 electron. A positive imbalance makes Vzz more positive, but uneven p orbitals, which aren't counted, often outweigh it.", "The remaining notes are on the crystal's structure and ground state.", "Calculated moments can open a gap as narrow as this crystal's in one that is really a metal, as r²SCAN's do in TaSe₂, though a real gap may also be wider."]}, "run_times": {"this_property": ["r²SCAN single point with electric field gradients (8 atoms, 400 k-points, spin-polarised): 84 s on 4 vCPUs (AMD EPYC).", "r²SCAN single point (8 atoms, 400 k-points, spin-polarised): 1.9 min on 4 vCPUs (AMD EPYC).", "Together these used 13 vCPU-minutes."]}}